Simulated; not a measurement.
{"formula": "Mg16Al12Ge", "space_group": "R3m", "property": "relaxed structure and formation energy", "method": {"name": "r²SCAN", "program": "dft", "known_error": "On alloys and other crystals with few anions or none in our tests, it missed measured formation enthalpies by 0.05 eV per atom and volumes by 1.5% on average. Its competing phases and elements may have used any of our builds. Put on one zero, their energies agreed within 0.13 meV per atom in nine of ten, but about one magnetic run in fifty ended in another state."}, "notes": ["A learned potential took the relaxation's first steps, and DFT finished it. No distortion of lower symmetry was looked for, except any that an order of spins or orbitals brings, so the crystal may be unstable against one.", "The hull is built from a list of measured and predicted phases of these elements, in the same method. Most of those were relaxed by a learned potential and then loosely by DFT, which in a few left the potential's cell as it was.", "The states at the Fermi level are averaged over about 0.1 eV.", "A label such as Mg1 counts that element's sites, in the structure's order.", "The formation energy is relative to hcp Mg, fcc Al and diamond Ge.", "The relaxed crystal is itself among the listed phases, one from the Materials Project."], "caution": "Some of these results are doubtful; see the notes after them.", "structure": {"cell": {"a": 14.698, "c": 9.125}, "sites": [["Mg", "3a", 0, 0, 0], ["Mg", "9b", 0.098, 0.902, 0.4924], ["Mg", "9b", 0.1163, 0.8837, 0.8872], ["Mg", "9b", 0.1998, 0.8002, 0.1177], ["Mg", "18c", 0.041, 0.3607, 0.3638], ["Al", "9b", 0.208, 0.792, 0.6084], ["Al", "9b", 0.2704, 0.7296, 0.3733], ["Al", "18c", 0.0007, 0.1851, 0.1842], ["Ge", "3a", 0, 0, 0.3033]], "relaxed_in": "r²SCAN", "before_relaxation": {"source": "a calculated one from the Materials Project", "space_group": "R3m", "cell": {"a": 14.83, "c": 9.161}, "sites": [["Mg", "3a", 0, 0, 0], ["Mg", "9b", 0.099, 0.901, 0.4946], ["Mg", "9b", 0.1159, 0.8841, 0.8886], ["Mg", "9b", 0.2, 0.8, 0.1194], ["Mg", "18c", 0.0411, 0.3614, 0.3655], ["Al", "9b", 0.2081, 0.7919, 0.6088], ["Al", "9b", 0.2707, 0.7293, 0.3737], ["Al", "18c", 0.0006, 0.1858, 0.1857], ["Ge", "3a", 0, 0, 0.3115]]}}, "values": {"formation_energy_eV_per_atom": -0.004, "energy_above_hull_meV_per_atom": 48, "cohesive_energy_eV_per_atom": 2.57, "band_gap_eV": 0.0, "states_at_fermi_level_per_eV_per_atom": 0.34, "unenhanced_sommerfeld_coefficient_mJ_per_K2_per_mol_of_atoms": 0.81, "density_g_per_cm3": 2.29, "volume_Å3_per_atom": 19.62, "magnetic_order": "none", "dimensions_of_bonding": 3, "is_polar": true, "nearest_neighbours_Å": {"Al–Al": 2.67, "Mg–Ge": 2.77, "Mg–Al": 2.86, "Mg–Mg": 2.99}, "neighbours": {"Mg1": "1 Ge at 2.77 Å, 12 Al (3 at 3.12, 6 at 3.19 and 3 at 3.23 Å) and 3 Mg at 3.13 Å", "Mg2": "5 Al (2 at 2.93, 1 at 2.99 and 2 at 3.12 Å), 1 Ge at 3.03 Å and 6 Mg (2 at 3.07, 2 at 3.16 and 2 at 3.24 Å)", "Mg3": "7 Mg (4 at 2.99 to 3.13 and 3 at 3.54 to 3.63 Å) and 9 Al at 3.05 to 3.48 Å", "Mg4": "5 Al (1 at 2.94, 2 at 2.98 and 2 at 3.11 Å) and 7 Mg at 2.99 to 3.13 Å", "Mg5": "5 Al at 2.86 to 3.11 Å and 8 Mg at 3.02 to 3.54 Å", "Al1": "3 Al (1 at 2.67 and 2 at 2.73 Å) and 9 Mg at 2.94 to 3.45 Å [distorted icosahedron]", "Al2": "3 Al (1 at 2.67 and 2 at 2.77 Å) and 8 Mg at 2.93 to 3.12 Å", "Al3": "3 Al (1 at 2.70 and 2 at 2.73 Å), 8 Mg at 2.86 to 3.48 Å and 1 Ge at 2.92 Å [distorted icosahedron]", "Ge": "4 Mg (1 at 2.77 and 3 at 3.03 Å) and 6 Al at 2.92 Å"}, "lowest_mixture_of_other_formulas": [{"formula": "Mg3Al2", "space_group": "P4_132", "share_of_atoms": 0.69, "formation_energy_eV_per_atom": -0.018, "structure_is_from": "OQMD"}, {"formula": "MgAl2", "space_group": "P6_3/mmc", "share_of_atoms": 0.207, "formation_energy_eV_per_atom": -0.012, "structure_is_from": "the Materials Project"}, {"formula": "Mg2Ge", "space_group": "Fm-3m", "share_of_atoms": 0.103, "formation_energy_eV_per_atom": -0.351, "structure_is_from": "the Materials Project"}], "energy_above_that_mixture_meV_per_atom": 48}, "notes_on_the_results": {"notes": ["Learned potentials relaxed some other structures of this formula and put them higher, and DFT didn't calculate them, so one may still be lower. The nearest is in space group I-43m, and is estimated to lie about 15 meV per atom higher.", "No moments survive from a start with parallel spins."]}, "run_times": {"relaxation_and_ground_state": ["The learned potential PET-MAD, first guess at the structure, which DFT may not use (29 atoms): 15 s on 4 vCPUs (Intel Xeon).", "r²SCAN single point, 2 runs (29 atoms): 31 s (4×4×4 k-mesh, light settings) and 81 s (3×3×3 k-mesh, spin-polarised) on 4 vCPUs (Intel Xeon).", "r²SCAN single point, 2 runs (29 atoms): 20 s (6×6×6 k-mesh) and 20 s (4×4×4 k-mesh, spin-polarised, light settings) on 16 vCPUs (Intel Xeon).", "r²SCAN relaxation (29 atoms, 80 k-points, 4 steps): 30 s on 16 vCPUs (Intel Xeon).", "r²SCAN single point with band energies (29 atoms, 5×5×5 k-mesh, bands at 71 k-points): 43 s on 16 vCPUs (Intel Xeon).", "Together these used 39 vCPU-minutes."]}}